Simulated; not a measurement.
{"formula": "Sr6Bi2AsP", "space_group": "P2_1/c", "property": "spin–orbit splittings at the band edges", "method": {"name": "r²SCAN with spin–orbit coupling", "program": "dft", "known_error": "In our tests on 11 semiconductors with no atom heavier than tellurium, r²SCAN's split-off energies were typically 5% under the measured ones (in Carrier and Wei, arXiv:cond-mat/0403409), while its gaps are usually too narrow, and its spin splittings have had only one test against measurement (Sakano et al., arXiv:1205.3005)."}, "notes": ["The bands, and so the gap, were made self-consistent with spin–orbit coupling, with no atom moved.", "The crystal has an inversion, which with time reversal keeps every level twofold, so no band's spins are split.", "The remaining notes are on the crystal's structure and ground state.", "Without spin–orbit coupling, the gap in r²SCAN+rVV10 of a compound of Pb, Bi or Po can be far wider than the real one, as it is in PbTe and Bi₂Te₃.", "With spin–orbit coupling a gap in r²SCAN+rVV10 is usually too narrow, so it needn't be nearer the real one than the gap without."], "caution": "Some of these results are doubtful; see the notes after them.", "values": {"r²SCAN_gap_without_the_coupling_eV": 1.07, "r²SCAN_gap_with_the_coupling_eV": 0.83, "valence_top_at": "Γ", "conduction_bottom_at": "Γ", "valence_spin_splitting_meV": 0, "valence_spin_splitting_coefficient_α_eV_Å": 0, "conduction_spin_splitting_meV": 0, "conduction_spin_splitting_coefficient_α_eV_Å": 0}, "structure": {"cell": {"a": 7.91, "b": 8.39, "c": 13.8, "beta": 124.96}, "sites": [["Sr", "4e", 0.136, 0.1923, 0.4429], ["Sr", "4e", 0.2541, 0.6968, 0.4422], ["Sr", "4e", 0.3669, 0.0479, 0.2524], ["Bi", "4e", 0.2286, 0.0711, 0.7499], ["As", "2a", 0, 0, 0], ["P", "2d", 0.5, 0, 0.5]], "relaxed_in": "r²SCAN+rVV10", "starting_structure": "a calculated one from the Alexandria database"}, "ground_state": {"method": "r²SCAN+rVV10", "program": "dft", "energy_above_hull_meV_per_atom": 4, "magnetic_order": "none"}, "notes_on_the_results": {"notes": ["Without the coupling, the valence edge at Γ has three levels within 146 meV. With it, the second pair of levels there lies 77 meV lower than the first, and the third 338 meV lower. The closest fit to one threefold level has a split-off energy of 281 meV. That doesn't count as a value, since without the coupling another level lies only 230 meV beyond them, and may be among those pairs.", "Without the coupling, the conduction edge isn't a threefold level that lies clear of the other bands, so it gets no split-off energy."]}, "run_times": {"this_property": ["r²SCAN single point (20 atoms, 18 k-points): 26 s on 4 vCPUs (AMD EPYC).", "r²SCAN single point (20 atoms, 60 k-points): 25 s on 16 vCPUs (AMD EPYC).", "r²SCAN single point with band energies, 2 runs (20 atoms, 18 k-points): 15 s (bands at 10 k-points) and 28 s (bands at 55 k-points) on 16 vCPUs (AMD EPYC).", "r²SCAN single point with band energies, 2 runs (20 atoms, 18 k-points): 29 s (bands at 5 k-points) and 30 s (bands at 6 k-points) on 4 vCPUs (AMD EPYC).", "r²SCAN+SOC single point with band energies (20 atoms, 18 k-points, with a search for the band edges over many further k-points): 35 s on 16 vCPUs (AMD EPYC).", "Together these used 33 vCPU-minutes."]}}